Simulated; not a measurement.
{"formula": "Ag2GaBS4", "space_group": "I-4", "property": "point defect", "of": {"defect": "S on Ga's site"}, "method": {"name": "r²SCAN supercell at one k-point, searched from several starting structures in PBEsol, corrected for its size, and set against HSE06's band edges", "program": "VASP 6.6.1, with our DFT code for the band edges and the permittivity, and pydefect 0.10.1 for the correction", "known_error": "This sort of defect wasn't checked systematically, but donors' levels deeper than 0.1 eV were 0.4 eV from measured ones on average, and anion vacancies' 0.6 eV; formation energies were 0.5 eV off for Schottky and Frenkel pairs, nearly all in halides, and a like calculation of neutral oxygen vacancies was 0.8 eV off."}, "notes": ["The remaining notes are on the crystal's structure and ground state.", "r²SCAN puts Cu's and Ag's filled d levels too high, so such a compound's gap is typically 0.6 to 1.1 eV too narrow, and can close."], "caution": "Some of these results are doubtful; see the notes after them.", "values": {"host_band_gap_eV": 2.82, "stable_charges": [1, 0, -1, -2, -3], "transition_levels": [{"charges": "+1/0", "above_valence_band_eV": 0.19, "below_conduction_band_eV": 2.62}, {"charges": "0/-1", "above_valence_band_eV": 1.02, "below_conduction_band_eV": 1.8}, {"charges": "-1/-2", "above_valence_band_eV": 1.86, "below_conduction_band_eV": 0.96}, {"charges": "-2/-3", "above_valence_band_eV": 1.96, "below_conduction_band_eV": 0.86}], "formation_energy_with_fermi_level_at_valence_band_top_eV": {"+1": 1.97, "0": 2.16, "-1": 3.18, "-2": 5.05, "-3": 7.0}, "formation_energy_with_fermi_level_in_mid_gap_eV": 1.78, "growth_for_these_energies": {"favours_the_defect": "most", "chemical_potentials_from_elements_at_0_K_eV": {"S": -0.18, "Ga": -2.06}, "in_equilibrium_with": ["the phases into which the crystal would decompose, in its place", "solid AgBS₂ (structure by analogy)", "solid AgGaS₂ from the Materials Project", "solid BS₂", "solid Ag₃BS₃ (structure by analogy)"]}, "opposite_growth": {"chemical_potentials_from_elements_at_0_K_eV": {"S": -0.47, "Ga": -1.59}, "in_equilibrium_with": ["the phases into which the crystal would decompose, in its place", "elemental Ag", "solid AgBS₂ (structure by analogy)", "solid AgGaS₂ from the Materials Project", "solid B₂S₃ from our own calculations"], "adds_to_formation_energy_eV": 0.77}, "unpaired_electrons": {"+1": 0, "0": 1, "-1": 0, "-2": 1, "-3": 0}, "capture_of_a_carrier": {"charge_before": 0, "captures": "electron", "zero_phonon_line_eV": 1.8, "relaxation_energy_eV": 0.23, "mean_phonon_energy_meV": null, "huang_rhys_factor": null, "classical_barrier_to_nonradiative_capture_eV": null, "emission_peak_if_radiative_eV": 1.57, "emission_width_at_300_K_eV": null}}, "structure": {"cell": {"a": 5.611, "c": 9.543}, "sites": [["Ag", "2a", 0, 0, 0], ["Ag", "2c", 0, 0.5, 0.25], ["Ga", "2b", 0, 0, 0.5], ["B", "2d", 0, 0.5, 0.75], ["S", "8g", 0.1853, 0.2802, 0.637]], "relaxed_in": "r²SCAN", "starting_structure": "a calculated one from the Alexandria database"}, "ground_state": {"method": "r²SCAN", "program": "our DFT code", "energy_above_hull_meV_per_atom": 20, "magnetic_order": "none"}, "notes_on_the_results": {"notes": ["Charges from +3 to −3 were calculated, in a supercell of 48 atoms whose images lie 10.1 Å apart. There, at one mean-value k-point, away from Γ, VASP relaxed a range of defect structures with PBEsol, and then, with r²SCAN, the best at each charge that the defect held. A relaxation stops, often at its first step in the second functional, once it is predicted to gain under 4 meV more in the first or 8 meV in the second, and that gain is counted. One that runs out of steps may have up to 50 meV left. The size correction (after Kumagai and Oba) uses a static permittivity of 9.0 to 9.5 by axis.", "Aligned by the mean electrostatic potential, HSE06's valence-band top lies 0.51 eV below r²SCAN's, and its conduction-band bottom 0.21 eV above r²SCAN's, whose gap is 2.09 eV with the supercell's settings. Unless it is said below, a deep level stays put while those edges move, so its depth changes by that edge's shift.", "At a charge of +1, it has 2 S at 2.07 to 2.22 Å, where Ga had 4 S at 2.29 Å (of which 2 S are now 2.71 to 2.75 Å away), and lies 0.3 Å off the site. At a charge of 0, with one unpaired electron and 42% of the atoms' spin on two S, it has 2 S at 2.07 to 2.23 Å, where Ga had 4 S at 2.29 Å (of which 2 S are now 2.67 to 3.17 Å away), and lies 1.0 Å off the site. At a charge of −1, it has 2 S at 2.12 to 2.15 Å, where Ga had 4 S at 2.29 Å (of which 2 S are now 2.79 to 3.17 Å away), and lies 1.0 Å off the site, and one S atom has moved 0.8 Å away from the defect's site. At a charge of −2, with one unpaired electron and 53% of the atoms' spin on two S, it has 1 S at 2.05 Å and 1 Ag at 2.50 Å, where Ga had 4 S at 2.29 Å (of which 3 S are now 2.82 to 3.22 Å away), and lies 1.4 Å off the site, and one S atom has moved 1.1 Å away from the defect's site. At a charge of −3, it has 1 S at 2.06 Å and 1 Ag at 2.47 Å, where Ga had 4 S at 2.29 Å (of which 3 S are now 3.02 to 3.68 Å away), and lies 1.9 Å off the site, and 2 Ag atoms have moved 1.6 to 1.9 Å off their sites.", "These energies put the crystal 20 meV per atom above its competing phases of other formulas, which is within the functional's error, so it is taken as level with them, which narrows the chemical potentials' range or fixes them.", "At a charge of 0 the defect can capture an electron from the conduction-band bottom, which frees 1.80 eV. The atoms then move, and give 0.23 eV to phonons, so the emission peaks at 1.57 eV. Of that relaxation, 0.08 eV is the correction for the cell's size, mostly for the ions' polarisation beyond it. The motion and its forces are only those within the cell. By the forces that set off that motion, the phonons' mean energy is 36 meV. That makes the band 0.22 eV wide at half its height in the cold, and 0.28 eV at 300 K. The classical barrier to capture and the Huang–Rhys factor are too sensitive to the small forces that were left on the initial structure to be given. The atoms can also come to rest in another structure, as the check of that charge shows, and the energy that they give to phonons includes the further fall from there. Any error in HSE06's gap passes into these energies. One pair of parabolas doesn't describe a move with two such ends, so the phonons' energy, the Huang–Rhys factor, the width and the barrier can't be trusted. In our tests in GaN, this method's emission peaks were 0.15 to 0.9 eV too low.", "Its structures include those of a second search, for the crystal's doping limits, which chooses its own starting structures and charges. As a check on the capture, its final charge was relaxed in r²SCAN from the initial charge's structure. It ended in another structure, 0.04 eV above the state that is counted.", "These numbers aren't settled, and are only for information. With the Fermi level at the valence-band top, the formation energy came out at 2.31 eV at a charge of +2.", "With the Fermi level at the valence-band top, the formation energy is 3.08 eV at a charge of +3. By these runs that charge is never stable, and in a larger cell the defect may not keep it.", "With the Fermi level less than 0.48 eV below the conduction-band bottom its energy is below zero, so it would form until it had pushed the Fermi level back.", "The size correction reaches 1.6 eV, so the energy at a charge of −3 is less sure. The level (+1/0) lies inside r²SCAN's own valence band, and would leave the gap if it moved with that edge to HSE06's. The charge −2 is stable by only 0.05 eV, which is within this method's error, so it may not be stable at all. Only the nearest neighbours are listed, so longer bonds may be left out. HSE06 often makes so wide a gap too narrow, by a few tenths of an eV or, in the widest, by over 2 eV, so levels may lie further from one edge or both than is given, and one just inside the true gap may be missed. The edges' error also passes into the formation energies of charged states, and of those with a shallow or localised carrier."]}, "run_times": {"this_property": ["Our DFT code, r²SCAN single point (8 atoms, 4×4×4 k-mesh): 8 s on 4 vCPUs (AMD EPYC).", "Our DFT code, HSE06 single point with band energies (8 atoms, 4×4×4 k-mesh, bands at 1 k-point): 25 s on 16 vCPUs (AMD EPYC).", "Our DFT code, r²SCAN single point with band energies (8 atoms, 5×5×5 k-mesh, bands at 4 k-points): 7 s on 4 vCPUs (AMD EPYC).", "Our DFT code, r²SCAN DFPT Γ-point phonons, permittivity and Born charges with their ground state (8 atoms, 5×5×5 k-mesh, further k-points of its own for the field's response): 21 s on 16 vCPUs (AMD EPYC).", "pydefect, finite-size charge corrections, 35 runs: 2 to 3 s each on 4 vCPUs, summing to 80 s.", "A calculation may also rest on runs that weren't added for it.", "Its runs, timed or not, include those on the perfect crystal, and any on an element, but not those behind its hull of competing phases."]}}